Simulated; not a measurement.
{"formula": "Zr2Ni3Ir3", "space_group": "Pmmm", "property": "Mössbauer parameters", "of": {"nucleus": "193Ir"}, "method": {"name": "r²SCAN", "program": "dft", "known_error": "These runs use the DFT code's usual PAW data, as the ground state did."}, "notes": ["The hyperfine field rests on the calculated magnetic order, leaves out its orbital and dipolar parts, which can be as large, and isn't given as a value. It has hardly been tested at this nucleus, and may be several times off.", "Spin–orbit coupling is left out, which can move the gradients at and beside Ir. In our tests it moved some heavy elements' by next to nothing, and Bi's in Bi₂Se₃ by over half.", "The gradients are those of the magnetic state, whose order, uneven filling of the orbitals or slight distortion can give a site a gradient or an asymmetry that the structure's symmetry forbids.", "Where the asymmetry is near 1, the signs and Vzz's axis say little.", "The remaining notes are on the crystal's structure and ground state.", "r²SCAN can give a metal moments that are too large, or that the real one lacks, and can choose the wrong order."], "structure": {"cell": {"a": 3.893, "b": 3.88, "c": 7.598}, "sites": [["Zr", "2q", 0, 0, 0.247], ["Ni", "1b", 0.5, 0, 0], ["Ni", "2t", 0.5, 0.5, 0.247], ["Ir", "1d", 0.5, 0, 0.5], ["Ir", "1e", 0, 0.5, 0], ["Ir", "1g", 0, 0.5, 0.5]], "relaxed_in": "r²SCAN", "starting_structure": "a calculated one from the Alexandria database"}, "values": {"sites": {"Ir1": {"isomer_shift_mm_per_s": 0.89, "quadrupole_splitting_mm_per_s": 1.73, "Vzz_1e21_V_per_m2": 10.5, "asymmetry": 0.64, "Vzz_axis": "along c", "contact_hyperfine_field_T": null}, "Ir2": {"isomer_shift_mm_per_s": 1.06, "quadrupole_splitting_mm_per_s": -2.08, "Vzz_1e21_V_per_m2": -13.5, "asymmetry": 0.07, "Vzz_axis": "along a", "contact_hyperfine_field_T": null}, "Ir3": {"isomer_shift_mm_per_s": 0.94, "quadrupole_splitting_mm_per_s": 1.91, "Vzz_1e21_V_per_m2": 11.2, "asymmetry": 0.82, "Vzz_axis": "along c", "contact_hyperfine_field_T": null}}, "mean_isomer_shift_mm_per_s": 0.96}, "ground_state": {"method": "r²SCAN", "program": "dft", "energy_above_hull_meV_per_atom": 14, "magnetic_order": "ferromagnetic"}, "notes_on_the_results": {"notes": ["The parameters are for atoms at rest. Velocities are for the γ ray of 73 keV. The splitting has the sign of eQVzz, for the ground level's tabulated quadrupole moment Q of +751 mb (Stone, IAEA, INDC(NDS)-0833, 2021). A site's number counts its element's sites in the structure's order.", "At Ir1 the calculation gives a contact hyperfine field of −17.5 T, counted as positive along the crystal's net spin moment.", "At Ir2 the calculation gives a contact hyperfine field of −27.4 T, counted as positive along the crystal's net spin moment.", "At Ir3 the calculation gives a contact hyperfine field of −13.7 T, counted as positive along the crystal's net spin moment.", "By Löwdin's projections in the DFT code, Ir1's d orbitals hold 8.01 electrons, and dxy + dx²−y² − (dxz + dyz)/2 − dz² is −0.11, with z along the axis of Vzz; Ir2's d orbitals hold 8.11 electrons, and dxy + dx²−y² − (dxz + dyz)/2 − dz² is +0.02, with z along the axis of Vzz; Ir3's d orbitals hold 8.01 electrons, and dxy + dx²−y² − (dxz + dyz)/2 − dz² is −0.12, with z along the axis of Vzz. These counts move charge from anions to cations, so they compare only between sites with like neighbours, and to about 0.03 electron. A positive imbalance makes Vzz more positive, but uneven p orbitals, which aren't counted, often outweigh it.", "The isomer shift is against Ir metal, from the density at the nucleus by a straight line that is fitted to the measured shifts of 7 sites. So few sites make the known error itself unsure, and five of them are complex ions, which we calculated in salts of our own choice."]}, "run_times": {"this_property": ["r²SCAN single point with electric field gradients (8 atoms, 3,468 k-points, spin-polarised): 3.6 min on 16 vCPUs (Intel Xeon).", "r²SCAN single point with electric field gradients on a coarser k-mesh as a check (8 atoms, 1,584 k-points, spin-polarised): 2.6 min on 16 vCPUs (Intel Xeon).", "r²SCAN single point (8 atoms, 800 k-points, spin-polarised): 49 s on 16 vCPUs (AMD EPYC).", "Together these used 1.9 vCPU-hours."]}}